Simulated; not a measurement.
{"material": "P4₂/mnm MgF₂(100) on Im-3m Nb(100)", "what": "A dielectric film's permittivity, and the inverse capacitance of its ideal interface, calculated in r²SCAN+rVV10", "check_against_measurements": "The interface capacitance from this method failed its check against measurements, so it is only an ideal, abrupt interface's and shouldn't be taken for a real device's. On six measured capacitors it did worse than guessing, being about 60 m²/F too low for two of amorphous Al₂O₃, for which sapphire stood in, and from 7 too low to 9 too high for the others. The permittivities were far better than guessing, but also missed the bars that were set beforehand: the static one through a few crystals with soft modes, and the electronic one narrowly.", "cell": {"method": "Both lattices are from r²SCAN+rVV10 in VASP, and the electrode is strained to fit the film. This is the pair's smallest fit, whose faces needn't be those that would grow. The learned potential PET-MAD, with D3's dispersion, relaxed 32 placings and chose the endings and how the two lie. r²SCAN+rVV10 in our DFT code then relaxed the stack to 0.01 eV/Å, within any symmetry that it nearly had, and with the electrode's last 3 Å held where that potential left it. The DFT runs have no spin. It wasn't searched for unstable modes, and nothing tests whether the two would react.", "film": {"bulk_lattice_lengths_A": [4.586, 4.586, 3.027], "atoms": 90, "thickness_between_outer_atoms_A": 22.7, "plane_at_the_interface_before_relaxing": "3 F"}, "electrode": {"bulk_lattice_lengths_A": [3.294, 3.294, 3.294], "atoms": 24, "thickness_between_outer_atoms_A": 8.3, "plane_at_the_interface_before_relaxing": "4 Nb", "strain_in_the_plane": "−1.6% and −2.5%"}, "shortest_distance_across": "2.30 Å, from the electrode's Nb to the film's F"}, "definitions": "The permittivity is along the film's normal. For a film of thickness t, 1/C per area is t/(ε ε₀) plus this one interface's inverse capacitance, and a capacitor's other interface adds its own. t counts from where the film would begin if all its atoms had the density of its middle, and each Å by which that plane is moved into the film adds 11.29/ε m²/F. A negative value only means that the film acts thinner than t. The added oxide thickness is the same quantity in Å of SiO₂. The electrode's imperfect screening is included. A small part of that, the Fermi level's rise within its bands, was worked out from its levels outside the program. Here t counts from 1.66 Å above the electrode's highest atom. Our DFT code's own output counts t from the input's dielectric_boundary, midway between the two sides, and lacks that small part, so it prints another value.", "with_relaxed_ions": {"method": "r²SCAN+rVV10, on 6×3 k-points with 0.15 eV of Gaussian smearing. A charged sheet over the film draws in 3×10¹² electrons per cm², and the values come from a straight line through the potential's change in the film. The ions relax in its field, at 0 K, with the film free along its normal and in shear but clamped in its plane. Constant forces cancel those that the first relaxation left.", "program": "Our DFT code (PAW, 500 eV)", "known_error": "The permittivity was a median of 4% from measurements at room temperature, on 39 crystals, but four of the five measured above 30 came out 18 to 110% too high. The inverse capacitance failed its check, and in trials on about 40 stacks a thicker film, a tighter relaxation or an electrode's finer k-mesh moved it by up to 0.8 m²/F, but for one that then fell into another structure.", "errors_from_the_lines_bend_and_any_leak_alone": {"permittivity": 0.03, "inverse_capacitance_m2_per_F": 0.2}, "static_permittivity": 5.35, "inverse_interface_capacitance_m2_per_F": -3.1, "added_oxide_thickness_A": -1.1}, "with_frozen_ions": {"method": "r²SCAN+rVV10, on 6×3 k-points with 0.15 eV of Gaussian smearing. A charged sheet over the film draws in 3×10¹² electrons per cm², and the values come from a straight line through the potential's change in the film. The ions are frozen.", "program": "Our DFT code (PAW, 500 eV)", "known_error": "The permittivity was 5% too high on average, against 36 measured crystals. This inverse capacitance wasn't compared with measurements. A k-mesh twice as fine moved it by up to 0.3 m²/F on ten electrodes. VASP repeated it within 0.5 on five of the six stacks that had a value in both codes.", "errors_from_the_lines_bend_and_any_leak_alone": {"permittivity": 0.002, "inverse_capacitance_m2_per_F": 0.08}, "electronic_permittivity": 1.96, "inverse_interface_capacitance_m2_per_F": -2.1, "added_oxide_thickness_A": -0.7}, "bulk_crystal": {"method": "The dielectric response of the film's bulk crystal in r²SCAN+rVV10, along the film's normal, at 0 K and in a fixed cell", "program": "our DFT code", "known_error": "Against measurements, the electronic value was 5% too high on average (41 crystals). The static one was a median of 5% off (43), but up to 60% too high where a mode is soft, and over three times too high in rutile.", "pressure_at_this_lattice_GPa": 1.2, "static_permittivity": 5.29, "electronic_permittivity": 1.96}, "structure": {"about": "As relaxed above. The first 90 atoms are the film's.", "cell_in_the_plane_A": [[0.0, 4.586], [-9.08, 0.0]], "symbols": "F Mg F F Mg F F Mg F F Mg F F Mg F F Mg F F Mg F F Mg F F Mg F F Mg F F Mg F F Mg F F Mg F F Mg F F Mg F F Mg F F Mg F F Mg F F Mg F F Mg F F Mg F F Mg F F Mg F F Mg F F Mg F F Mg F F Mg F F Mg F F Mg F F Mg F Nb Nb Nb Nb Nb Nb Nb Nb Nb Nb Nb Nb Nb Nb Nb Nb Nb Nb Nb Nb Nb Nb Nb Nb", "positions_A": "-5.96 1.62 38.87; -4.44 2.25 37.92; -5.96 3.33 37.09; -4.44 0.98 36.45; -5.96 0.02 35.59; -4.44 3.66 34.71; -5.96 1.37 34.16; -4.44 2.30 33.28; -5.96 3.23 32.39; -4.44 0.94 31.86; -5.96 0.01 30.96; -4.44 3.68 30.07; -5.96 1.39 29.55; -4.44 2.31 28.65; -5.96 3.22 27.75; -4.44 0.93 27.24; -5.96 0.01 26.34; -4.44 3.68 25.44; -5.95 1.39 24.93; -4.44 2.31 24.03; -5.95 3.22 23.13; -4.44 0.93 22.61; -5.95 0.01 21.71; -4.43 3.67 20.82; -5.95 1.37 20.29; -4.43 2.32 19.40; -5.95 3.24 18.56; -4.47 0.96 17.96; -5.99 4.53 17.11; -4.43 3.78 16.13; -2.93 1.62 38.87; -1.42 2.25 37.92; -2.93 3.33 37.09; -1.42 0.98 36.45; -2.93 0.02 35.59; -1.42 3.66 34.71; -2.93 1.37 34.16; -1.42 2.30 33.28; -2.93 3.23 32.39; -1.42 0.94 31.86; -2.93 0.01 30.96; -1.42 3.68 30.07; -2.93 1.39 29.55; -1.41 2.31 28.65; -2.93 3.22 27.75; -1.41 0.93 27.24; -2.93 0.01 26.34; -1.41 3.68 25.44; -2.93 1.39 24.93; -1.42 2.31 24.03; -2.93 3.23 23.13; -1.41 0.93 22.61; -2.93 0.02 21.71; -1.42 3.67 20.82; -2.93 1.38 20.28; -1.42 2.32 19.40; -2.93 3.26 18.47; -1.38 0.96 17.96; -2.93 0.12 17.04; -1.43 3.77 16.13; 0.10 1.62 38.87; -7.47 2.25 37.92; 0.10 3.33 37.09; -7.47 0.98 36.45; 0.10 0.02 35.59; -7.47 3.66 34.71; -8.98 1.37 34.16; -7.47 2.30 33.28; 0.10 3.23 32.39; -7.47 0.94 31.86; 0.10 0.01 30.96; -7.47 3.68 30.07; 0.10 1.39 29.55; -7.47 2.31 28.65; 0.10 3.22 27.75; -7.47 0.93 27.24; 0.10 0.01 26.34; -7.47 3.68 25.44; 0.10 1.39 24.93; -7.47 2.30 24.03; 0.10 3.22 23.13; -7.47 0.93 22.61; 0.10 0.01 21.71; -7.47 3.67 20.83; 0.09 1.37 20.29; -7.47 2.29 19.41; 0.09 3.24 18.56; -7.47 0.93 17.95; -8.95 4.53 17.11; -7.47 3.41 16.35; -0.65 2.51 6.00; -0.65 0.22 7.53; -0.63 2.52 9.19; -0.63 0.24 10.95; -0.64 2.53 12.60; -0.84 0.29 14.17; -5.19 2.51 6.00; -5.19 0.22 7.53; -5.20 2.52 9.19; -5.21 0.24 10.95; -5.20 2.53 12.60; -5.00 0.29 14.17; -2.92 0.22 6.00; -2.92 2.51 7.53; -2.92 0.22 9.18; -2.92 2.51 10.92; -2.92 0.22 12.54; -2.92 2.43 14.23; -7.46 0.22 6.00; -7.46 2.51 7.53; -7.46 0.22 9.19; -7.46 2.51 11.01; -7.46 0.20 12.69; -7.46 2.39 14.28"}, "run_times": ["structure search with the learned potential PET-MAD and D3 (114 atoms): 208 s on 16 vCPUs (AMD EPYC).", "r²SCAN+rVV10 relaxation of the stack in our DFT code (114 atoms): 440 s on 16 vCPUs (AMD EPYC).", "r²SCAN+rVV10 gating of the stack with frozen ions in our DFT code (114 atoms): 499 s on 16 vCPUs (AMD EPYC).", "r²SCAN+rVV10 gating of the stack with relaxed ions in our DFT code (114 atoms): 1,266 s on 32 vCPUs (AMD EPYC).", "r²SCAN+rVV10 dielectric response of the bulk crystal in our DFT code (6 atoms): 23 s on 16 vCPUs (AMD EPYC)."]}